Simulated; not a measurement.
{"formula": "LaMnAgGe2", "space_group": "I-4m2", "property": "Bader charges", "method": {"name": "r²SCAN, with Bader's analysis of the density", "program": "our DFT code", "known_error": "In our tests on over 100 crystals, our DFT code's and VASP's mean charges of an element differed by 0.01 e in the median, and by about 0.3 e at most, in perchlorates, where our DFT code's match a calculation with all the electrons."}, "notes": ["A Bader charge is not an oxidation state: in a salt it's usually smaller, and in an alloy it also counts how the atoms share the space.", "Our own script averages the atoms' charges, and gives any maximum of the density on a bond between two like atoms of a non-metal or metalloid to those atoms.", "Electrons between the atoms, as in an electride, count as an atom's unless the density has a maximum there.", "The remaining notes are on the crystal's structure and ground state.", "r²SCAN can give a metal moments that are too large, or that the real one lacks, and can choose the wrong order."], "structure": {"cell": {"a": 4.322, "c": 10.936}, "sites": [["La", "2a", 0, 0, 0], ["Mn", "2c", 0, 0.5, 0.25], ["Ag", "2d", 0, 0.5, 0.75], ["Ge", "4e", 0, 0, 0.3847]], "relaxed_in": "r²SCAN", "starting_structure": "a calculated one from the Open Quantum Materials Database"}, "values": {"mean_charges_e": {"La": 1.52, "Mn": 0.58, "Ag": -0.43, "Ge": -0.83}, "mean_basin_volumes_Å3": {"La": 22.8, "Mn": 14.7, "Ag": 20.3, "Ge": 22.2}}, "ground_state": {"method": "r²SCAN", "program": "our DFT code", "energy_above_hull_meV_per_atom": 26, "magnetic_order": "ferromagnetic"}, "run_times": {"this_property": ["Our DFT code, r²SCAN single point with Bader charges (5 atoms, 864 k-points, spin-polarised): 38 s on 4 vCPUs (AMD EPYC)."]}}